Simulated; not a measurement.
{"series": "A free film of TiO2, 6 layers of cations thick, with 4 in each, at its crystal's own lattice, doped with 1 × (1 Ta for Ti and 1 N for O) in the cell", "what_changes": "the phase and its face", "about": "These values are gathered from the members' own records, and the series may have further members that aren't given here. A pair of members is compared in the methods that have both. The methods disagree on it if two put it in opposite orders, each by more than any stated margin, and it's otherwise too close to tell if one is within that margin. Signs are counted likewise. A percentage is null where the mean size is within the margin. Agreement between methods doesn't show that they're right.", "quantities": [{"quantity": "the segregation energy from the middle to the top layer, in eV for each atom of the first-named dopant", "methods_and_checks": ["Single points, in VASP unless another code is named, on r²SCAN+rVV10 structures that the learned potential PET-MAD searched, at 0 K with static nuclei. One-shot HSE06 is HSE06's energy and levels on r²SCAN+rVV10's orbitals, without self-consistency. Each member is in the lowest form that was found to keep its phase and its dopants' depth, and their sites in those needn't be alike. r²SCAN+rVV10's segregation energies, against 4 estimated from annealed surfaces (Y in ZrO2 and Al2O3, Ca in MgO and Mg in Al2O3): 143% off on average (our mark is 50%), and 3 are too large in size; 4 of 4 have the right sign. This missed our marks. Their trends across dopants, and the solution energies, are unchecked. A search with twice the effort, from another seed, found a lower form, by over 0.05 eV a cell, in 3 of 35 of the dopants' depths that keep their phase. The largest gain was 1.05 eV a cell, or 70% of their mean solution energy."], "members": [{"member": "anatase (I4₁/amd), (101)", "r²SCAN+rVV10": -0.286, "r²SCAN": -0.289, "PBEsol": -0.276, "LDA": -0.325, "one-shot HSE06": -0.322}, {"member": "rutile (P4₂/mnm), (110)", "r²SCAN+rVV10": -0.37, "r²SCAN": -0.358, "PBEsol": -0.344, "LDA": -0.423, "one-shot HSE06": -0.376}], "agreement": {"margin": 0.03, "all methods": {"on_each_member's_sign": {"agree": 2, "disagree": 0}, "on_each_pair's_order": {"agree": 1, "disagree": 0}}, "r²SCAN against r²SCAN+rVV10": {"on_each_member's_sign": {"agree": 2, "disagree": 0}, "on_each_pair's_order": {"agree": 1, "disagree": 0}, "mean_difference": 0.0045, "mean_absolute_difference_as_percent_of_the_mean_size": 2.3, "mean_absolute_difference_in_changes_between_members_as_percent_of_their_mean_size": 17.9}, "PBEsol against r²SCAN+rVV10": {"on_each_member's_sign": {"agree": 2, "disagree": 0}, "on_each_pair's_order": {"agree": 1, "disagree": 0}, "mean_difference": 0.018, "mean_absolute_difference_as_percent_of_the_mean_size": 5.5, "mean_absolute_difference_in_changes_between_members_as_percent_of_their_mean_size": 19.0}, "LDA against r²SCAN+rVV10": {"on_each_member's_sign": {"agree": 2, "disagree": 0}, "on_each_pair's_order": {"agree": 1, "disagree": 0}, "mean_difference": -0.046, "mean_absolute_difference_as_percent_of_the_mean_size": 14.0, "mean_absolute_difference_in_changes_between_members_as_percent_of_their_mean_size": 16.7}, "one-shot HSE06 against r²SCAN+rVV10": {"on_each_member's_sign": {"agree": 2, "disagree": 0}, "on_each_pair's_order": {"agree": 1, "disagree": 0}, "mean_difference": -0.021, "mean_absolute_difference_as_percent_of_the_mean_size": 6.4, "mean_absolute_difference_in_changes_between_members_as_percent_of_their_mean_size": 35.7}}}, {"quantity": "the segregation energy from the middle to the second layer, in eV for each atom of the first-named dopant", "methods_and_checks": ["Single points, in VASP unless another code is named, on r²SCAN+rVV10 structures that the learned potential PET-MAD searched, at 0 K with static nuclei. One-shot HSE06 is HSE06's energy and levels on r²SCAN+rVV10's orbitals, without self-consistency. Each member is in the lowest form that was found to keep its phase and its dopants' depth, and their sites in those needn't be alike. r²SCAN+rVV10's segregation energies, against 4 estimated from annealed surfaces (Y in ZrO2 and Al2O3, Ca in MgO and Mg in Al2O3): 143% off on average (our mark is 50%), and 3 are too large in size; 4 of 4 have the right sign. This missed our marks. Their trends across dopants, and the solution energies, are unchecked. A search with twice the effort, from another seed, found a lower form, by over 0.05 eV a cell, in 3 of 35 of the dopants' depths that keep their phase. The largest gain was 1.05 eV a cell, or 70% of their mean solution energy."], "members": [{"member": "anatase (I4₁/amd), (101)", "r²SCAN+rVV10": -0.143, "r²SCAN": -0.153, "PBEsol": -0.122, "LDA": -0.107, "one-shot HSE06": -0.155}, {"member": "rutile (P4₂/mnm), (110)", "r²SCAN+rVV10": -0.123, "r²SCAN": -0.113, "PBEsol": -0.114, "LDA": -0.151, "one-shot HSE06": -0.121}], "agreement": {"margin": 0.03, "all methods": {"on_each_member's_sign": {"agree": 2, "disagree": 0}, "on_each_pair's_order": {"agree": 0, "disagree": 1}}, "r²SCAN against r²SCAN+rVV10": {"on_each_member's_sign": {"agree": 2, "disagree": 0}, "on_each_pair's_order": {"agree": 0, "disagree": 0, "too_close_to_tell": 1}, "mean_difference": 0.0, "mean_absolute_difference_as_percent_of_the_mean_size": 7.5, "mean_absolute_difference_in_changes_between_members_as_percent_of_their_mean_size": null}, "PBEsol against r²SCAN+rVV10": {"on_each_member's_sign": {"agree": 2, "disagree": 0}, "on_each_pair's_order": {"agree": 0, "disagree": 0, "too_close_to_tell": 1}, "mean_difference": 0.015, "mean_absolute_difference_as_percent_of_the_mean_size": 11.3, "mean_absolute_difference_in_changes_between_members_as_percent_of_their_mean_size": null}, "LDA against r²SCAN+rVV10": {"on_each_member's_sign": {"agree": 2, "disagree": 0}, "on_each_pair's_order": {"agree": 0, "disagree": 0, "too_close_to_tell": 1}, "mean_difference": 0.004, "mean_absolute_difference_as_percent_of_the_mean_size": 24.1, "mean_absolute_difference_in_changes_between_members_as_percent_of_their_mean_size": null}, "one-shot HSE06 against r²SCAN+rVV10": {"on_each_member's_sign": {"agree": 2, "disagree": 0}, "on_each_pair's_order": {"agree": 0, "disagree": 0, "too_close_to_tell": 1}, "mean_difference": -0.005, "mean_absolute_difference_as_percent_of_the_mean_size": 5.3, "mean_absolute_difference_in_changes_between_members_as_percent_of_their_mean_size": null}}}, {"quantity": "the segregation energy from the second to the top layer, in eV for each atom of the first-named dopant", "methods_and_checks": ["Single points, in VASP unless another code is named, on r²SCAN+rVV10 structures that the learned potential PET-MAD searched, at 0 K with static nuclei. One-shot HSE06 is HSE06's energy and levels on r²SCAN+rVV10's orbitals, without self-consistency. Each member is in the lowest form that was found to keep its phase and its dopants' depth, and their sites in those needn't be alike. r²SCAN+rVV10's segregation energies, against 4 estimated from annealed surfaces (Y in ZrO2 and Al2O3, Ca in MgO and Mg in Al2O3): 143% off on average (our mark is 50%), and 3 are too large in size; 4 of 4 have the right sign. This missed our marks. Their trends across dopants, and the solution energies, are unchecked. A search with twice the effort, from another seed, found a lower form, by over 0.05 eV a cell, in 3 of 35 of the dopants' depths that keep their phase. The largest gain was 1.05 eV a cell, or 70% of their mean solution energy."], "members": [{"member": "anatase (I4₁/amd), (101)", "r²SCAN+rVV10": -0.144, "r²SCAN": -0.137, "PBEsol": -0.155, "LDA": -0.217, "one-shot HSE06": -0.167}, {"member": "rutile (P4₂/mnm), (110)", "r²SCAN+rVV10": -0.247, "r²SCAN": -0.244, "PBEsol": -0.23, "LDA": -0.272, "one-shot HSE06": -0.255}], "agreement": {"margin": 0.03, "all methods": {"on_each_member's_sign": {"agree": 2, "disagree": 0}, "on_each_pair's_order": {"agree": 1, "disagree": 0}}, "r²SCAN against r²SCAN+rVV10": {"on_each_member's_sign": {"agree": 2, "disagree": 0}, "on_each_pair's_order": {"agree": 1, "disagree": 0}, "mean_difference": 0.005, "mean_absolute_difference_as_percent_of_the_mean_size": 2.6, "mean_absolute_difference_in_changes_between_members_as_percent_of_their_mean_size": 3.9}, "PBEsol against r²SCAN+rVV10": {"on_each_member's_sign": {"agree": 2, "disagree": 0}, "on_each_pair's_order": {"agree": 1, "disagree": 0}, "mean_difference": 0.003, "mean_absolute_difference_as_percent_of_the_mean_size": 7.2, "mean_absolute_difference_in_changes_between_members_as_percent_of_their_mean_size": 27.2}, "LDA against r²SCAN+rVV10": {"on_each_member's_sign": {"agree": 2, "disagree": 0}, "on_each_pair's_order": {"agree": 1, "disagree": 0}, "mean_difference": -0.049, "mean_absolute_difference_as_percent_of_the_mean_size": 25.1, "mean_absolute_difference_in_changes_between_members_as_percent_of_their_mean_size": 46.6}, "one-shot HSE06 against r²SCAN+rVV10": {"on_each_member's_sign": {"agree": 2, "disagree": 0}, "on_each_pair's_order": {"agree": 1, "disagree": 0}, "mean_difference": -0.0155, "mean_absolute_difference_as_percent_of_the_mean_size": 7.9, "mean_absolute_difference_in_changes_between_members_as_percent_of_their_mean_size": 14.6}}}, {"quantity": "the solution energy in the middle, against the dopants' and the host's own compounds, in eV for each atom of the first-named dopant", "methods_and_checks": ["Single points, in VASP unless another code is named, on r²SCAN+rVV10 structures that the learned potential PET-MAD searched, at 0 K with static nuclei. One-shot HSE06 is HSE06's energy and levels on r²SCAN+rVV10's orbitals, without self-consistency. Each member is in the lowest form that was found to keep its phase and its dopants' depth, and their sites in those needn't be alike. r²SCAN+rVV10's segregation energies, against 4 estimated from annealed surfaces (Y in ZrO2 and Al2O3, Ca in MgO and Mg in Al2O3): 143% off on average (our mark is 50%), and 3 are too large in size; 4 of 4 have the right sign. This missed our marks. Their trends across dopants, and the solution energies, are unchecked. A search with twice the effort, from another seed, found a lower form, by over 0.05 eV a cell, in 3 of 35 of the dopants' depths that keep their phase. The largest gain was 1.05 eV a cell, or 70% of their mean solution energy."], "members": [{"member": "anatase (I4₁/amd), (101)", "r²SCAN+rVV10": 0.52, "r²SCAN": 0.472, "PBEsol": 0.569, "LDA": 0.605, "one-shot HSE06": 0.495}, {"member": "rutile (P4₂/mnm), (110)", "r²SCAN+rVV10": 0.656, "r²SCAN": 0.622, "PBEsol": 0.68, "LDA": 0.673, "one-shot HSE06": 0.639}], "agreement": {"margin": 0.03, "all methods": {"on_each_member's_sign": {"agree": 2, "disagree": 0}, "on_each_pair's_order": {"agree": 1, "disagree": 0}}, "r²SCAN against r²SCAN+rVV10": {"on_each_member's_sign": {"agree": 2, "disagree": 0}, "on_each_pair's_order": {"agree": 1, "disagree": 0}, "mean_difference": -0.041, "mean_absolute_difference_as_percent_of_the_mean_size": 7.0, "mean_absolute_difference_in_changes_between_members_as_percent_of_their_mean_size": 10.3}, "PBEsol against r²SCAN+rVV10": {"on_each_member's_sign": {"agree": 2, "disagree": 0}, "on_each_pair's_order": {"agree": 1, "disagree": 0}, "mean_difference": 0.0365, "mean_absolute_difference_as_percent_of_the_mean_size": 6.2, "mean_absolute_difference_in_changes_between_members_as_percent_of_their_mean_size": 18.4}, "LDA against r²SCAN+rVV10": {"on_each_member's_sign": {"agree": 2, "disagree": 0}, "on_each_pair's_order": {"agree": 1, "disagree": 0}, "mean_difference": 0.051, "mean_absolute_difference_as_percent_of_the_mean_size": 8.7, "mean_absolute_difference_in_changes_between_members_as_percent_of_their_mean_size": 50.0}, "one-shot HSE06 against r²SCAN+rVV10": {"on_each_member's_sign": {"agree": 2, "disagree": 0}, "on_each_pair's_order": {"agree": 1, "disagree": 0}, "mean_difference": -0.021, "mean_absolute_difference_as_percent_of_the_mean_size": 3.6, "mean_absolute_difference_in_changes_between_members_as_percent_of_their_mean_size": 5.9}}}, {"quantity": "the solution energy in the top layer, against the dopants' and the host's own compounds, in eV for each atom of the first-named dopant", "methods_and_checks": ["Single points, in VASP unless another code is named, on r²SCAN+rVV10 structures that the learned potential PET-MAD searched, at 0 K with static nuclei. One-shot HSE06 is HSE06's energy and levels on r²SCAN+rVV10's orbitals, without self-consistency. Each member is in the lowest form that was found to keep its phase and its dopants' depth, and their sites in those needn't be alike. r²SCAN+rVV10's segregation energies, against 4 estimated from annealed surfaces (Y in ZrO2 and Al2O3, Ca in MgO and Mg in Al2O3): 143% off on average (our mark is 50%), and 3 are too large in size; 4 of 4 have the right sign. This missed our marks. Their trends across dopants, and the solution energies, are unchecked. A search with twice the effort, from another seed, found a lower form, by over 0.05 eV a cell, in 3 of 35 of the dopants' depths that keep their phase. The largest gain was 1.05 eV a cell, or 70% of their mean solution energy."], "members": [{"member": "anatase (I4₁/amd), (101)", "r²SCAN+rVV10": 0.233, "r²SCAN": 0.183, "PBEsol": 0.292, "LDA": 0.28, "one-shot HSE06": 0.173}, {"member": "rutile (P4₂/mnm), (110)", "r²SCAN+rVV10": 0.286, "r²SCAN": 0.264, "PBEsol": 0.335, "LDA": 0.251, "one-shot HSE06": 0.263}], "agreement": {"margin": 0.03, "all methods": {"on_each_member's_sign": {"agree": 2, "disagree": 0}, "on_each_pair's_order": {"agree": 0, "disagree": 0, "too_close_to_tell": 1}}, "r²SCAN against r²SCAN+rVV10": {"on_each_member's_sign": {"agree": 2, "disagree": 0}, "on_each_pair's_order": {"agree": 1, "disagree": 0}, "mean_difference": -0.036, "mean_absolute_difference_as_percent_of_the_mean_size": 13.9, "mean_absolute_difference_in_changes_between_members_as_percent_of_their_mean_size": 52.8}, "PBEsol against r²SCAN+rVV10": {"on_each_member's_sign": {"agree": 2, "disagree": 0}, "on_each_pair's_order": {"agree": 1, "disagree": 0}, "mean_difference": 0.054, "mean_absolute_difference_as_percent_of_the_mean_size": 20.8, "mean_absolute_difference_in_changes_between_members_as_percent_of_their_mean_size": 18.9}, "LDA against r²SCAN+rVV10": {"on_each_member's_sign": {"agree": 2, "disagree": 0}, "on_each_pair's_order": {"agree": 0, "disagree": 0, "too_close_to_tell": 1}, "mean_difference": 0.006, "mean_absolute_difference_as_percent_of_the_mean_size": 15.8, "mean_absolute_difference_in_changes_between_members_as_percent_of_their_mean_size": 154.7}, "one-shot HSE06 against r²SCAN+rVV10": {"on_each_member's_sign": {"agree": 2, "disagree": 0}, "on_each_pair's_order": {"agree": 1, "disagree": 0}, "mean_difference": -0.0415, "mean_absolute_difference_as_percent_of_the_mean_size": 16.0, "mean_absolute_difference_in_changes_between_members_as_percent_of_their_mean_size": 69.8}}}, {"quantity": "the change in the top's vacuum level over the bottom's, with the dopants in the top layer, in eV", "methods_and_checks": ["Single points, in VASP unless another code is named, on r²SCAN+rVV10 structures that the learned potential PET-MAD searched, at 0 K with static nuclei. One-shot HSE06 is HSE06's energy and levels on r²SCAN+rVV10's orbitals, without self-consistency. Each member is in the lowest form that was found to keep its phase and its dopants' depth, and their sites in those needn't be alike. It hasn't been checked against measurements. A search with twice the effort, from another seed, found a lower form, by over 0.05 eV a cell, in 3 of 35 of the dopants' depths that keep their phase. The largest gain was 1.05 eV a cell, or 70% of their mean solution energy. A doped film often has several nearly tied forms, and which is lowest can change the vacuum's step by 1 eV, or as much as its whole size."], "members": [{"member": "anatase (I4₁/amd), (101)", "r²SCAN+rVV10": -0.08, "r²SCAN": -0.08, "PBEsol": -0.08, "LDA": -0.07}, {"member": "rutile (P4₂/mnm), (110)", "r²SCAN+rVV10": -0.28, "r²SCAN": -0.28, "PBEsol": -0.24, "LDA": -0.25}], "agreement": {"margin": 0.05, "all methods": {"on_each_member's_sign": {"agree": 2, "disagree": 0}, "on_each_pair's_order": {"agree": 1, "disagree": 0}}, "r²SCAN against r²SCAN+rVV10": {"on_each_member's_sign": {"agree": 2, "disagree": 0}, "on_each_pair's_order": {"agree": 1, "disagree": 0}, "mean_difference": 0.0, "mean_absolute_difference_as_percent_of_the_mean_size": 0.0, "mean_absolute_difference_in_changes_between_members_as_percent_of_their_mean_size": 0.0}, "PBEsol against r²SCAN+rVV10": {"on_each_member's_sign": {"agree": 2, "disagree": 0}, "on_each_pair's_order": {"agree": 1, "disagree": 0}, "mean_difference": 0.02, "mean_absolute_difference_as_percent_of_the_mean_size": 11.1, "mean_absolute_difference_in_changes_between_members_as_percent_of_their_mean_size": 20.0}, "LDA against r²SCAN+rVV10": {"on_each_member's_sign": {"agree": 2, "disagree": 0}, "on_each_pair's_order": {"agree": 1, "disagree": 0}, "mean_difference": 0.02, "mean_absolute_difference_as_percent_of_the_mean_size": 11.1, "mean_absolute_difference_in_changes_between_members_as_percent_of_their_mean_size": 10.0}}}]}